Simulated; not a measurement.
{"formula": "Sr3Ga2P4", "space_group": "Pnnm", "property": "band gap under pressure", "method": {"name": "r²SCAN+rVV10, from cells of slightly less and more volume with the shape and atoms relaxed, at 0 K", "program": "dft", "known_error": "In our tests of r²SCAN on nine mostly stiff crystals without moments, the gap's dE/d ln V was on average 1.0 eV from the measured one and its dE/dP 7 meV per GPa, though a soft crystal's error per GPa can be many times that."}, "caution": "Some of these results are doubtful; see the notes after them.", "structure": {"cell": {"a": 6.853, "b": 15.832, "c": 4.104}, "sites": [["Sr", "2a", 0, 0, 0], ["Sr", "4g", 0.297, 0.2006, 0], ["Ga", "4g", 0.1258, 0.4176, 0], ["P", "4g", 0.219, 0.5634, 0], ["P", "4g", 0.2601, 0.841, 0]], "relaxed_in": "r²SCAN+rVV10", "starting_structure": "a calculated one from the Open Quantum Materials Database"}, "values": {"gap_slope_with_pressure_meV_per_GPa": null, "gap_slope_with_log_volume_eV": null, "least_direct_gap_slope_with_log_volume_eV": null, "hydrostatic_bulk_modulus_GPa": 48.5}, "ground_state": {"method": "r²SCAN+rVV10", "program": "dft", "energy_above_hull_meV_per_atom": 25, "band_gap_eV": 0.78, "magnetic_order": "none"}, "notes_on_the_results": {"notes": ["With 2% less and more volume (steps of 0.02 in ln V), and the shape and atoms relaxed, the pressure changes by +1.02 and −0.93 GPa, which is a bulk modulus of 48.5 GPa. Each 1% of volume changes a by 0.68%, b by 0.13% and c by 0.20%.", "The r²SCAN+rVV10 gap changes by −15 meV when squeezed and by −13 meV when stretched. Those make no single slope. The squeezed side alone gives a dE/d ln V of 0.77 eV and the stretched side −0.66, and neither counts as a result.", "The least direct gap changes by −15 meV when squeezed and by −13 meV when stretched. Those make no single slope. The squeezed side alone gives a dE/d ln V of 0.77 eV and the stretched side −0.66, and neither counts as a result.", "The remaining notes are on the crystal's structure and ground state.", "The crystal lies 25 meV per atom above another structure of this formula, one from the Materials Project in space group C2/c.", "At its size, the gap in r²SCAN+rVV10 is typically 20 to 40% too narrow, by our tests, and can be under half the real one."]}, "run_times": {"this_property": ["r²SCAN+rVV10 relaxation in a fixed cell, 6 runs (18 atoms, 100 k-points): from 11 s (1 step) to 25 s (4 steps) on 16 vCPUs (AMD EPYC), summing to 1.9 min.", "r²SCAN+rVV10 single point with band energies, 3 runs (18 atoms, 48 k-points, bands at 34 k-points): 8 to 10 s each on 16 vCPUs (AMD EPYC), summing to 28 s.", "Together these used 38 vCPU-minutes."]}}